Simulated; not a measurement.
{"formula": "La2Rh4AsP3", "space_group": "P-4m2", "property": "Bader charges", "method": {"name": "r²SCAN, with Bader's analysis of the density", "program": "our DFT code", "known_error": "In our tests on over 100 crystals, our DFT code's and VASP's mean charges of an element differed by 0.01 e in the median, and by about 0.3 e at most, in perchlorates, where our DFT code's match a calculation with all the electrons."}, "notes": ["Sites are numbered by element in the order of the structure's list, and are given only where an element's atoms differ by 0.05 e or more.", "A Bader charge is not an oxidation state: in a salt it's usually smaller, and in an alloy it also counts how the atoms share the space.", "Our own script averages the atoms' charges, and gives any maximum of the density on a bond between two like atoms of a non-metal or metalloid to those atoms.", "Electrons between the atoms, as in an electride, count as an atom's unless the density has a maximum there."], "caution": "The crystal's structure or ground state is in some doubt; see the notes after the results.", "structure": {"cell": {"a": 4.245, "c": 9.644}, "sites": [["La", "2g", 0, 0.5, 0.2548], ["Rh", "1a", 0, 0, 0], ["Rh", "1b", 0.5, 0.5, 0], ["Rh", "2g", 0, 0.5, 0.6184], ["As", "1c", 0.5, 0.5, 0.5], ["P", "1d", 0, 0, 0.5], ["P", "2g", 0, 0.5, 0.8675]], "relaxed_in": "r²SCAN", "starting_structure": "a calculated one from the Alexandria database"}, "values": {"mean_charges_e": {"La": 1.59, "Rh": -0.39, "As": -0.16, "P": -0.48}, "charges_of_unlike_sites_e": {"Rh1": -0.29, "Rh2": -0.29, "Rh3": -0.49, "P1": -0.4, "P2": -0.52}, "mean_basin_volumes_Å3": {"La": 19.8, "Rh": 17.2, "As": 15.9, "P": 16.5}}, "ground_state": {"method": "r²SCAN", "program": "our DFT code", "energy_above_hull_meV_per_atom": 71, "magnetic_order": "antiferromagnetic", "kind_of_order_is_decided_in_this_method": false}, "notes_on_the_results": {"notes": ["The remaining notes are on the crystal's structure and ground state.", "The magnetic order is undecided, since the lowest states are too close to rank with confidence. DFT often gives a metal weak moments that the real one lacks, so this one's may not be real.", "The ground state leaves out spin–orbit coupling, which is strong on Rh, and can change or remove the moments, and with them the order and any gap."]}, "run_times": {"this_property": ["Our DFT code, r²SCAN single point with Bader charges (20 atoms, 256 k-points, spin-polarised): 51 s on 16 vCPUs (AMD EPYC)."]}}